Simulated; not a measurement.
{"material": "amorphous Nb₀.₇Si₀.₃O₁.₇₁N₀.₄₃ on GaN", "family": "amorphous insulators on GaN and silicon carbide", "design": {"channel": "GaN", "host": "Nb", "guest": "Si", "share": 0.3, "nitrogen": 0.2}, "what": "one periodic stack of amorphous Nb₀.₇Si₀.₃O₁.₇₁N₀.₄₃ and GaN(0001), with two interfaces", "formula": "Ga120Nb25H18N137O68Si11", "method": "Quenched from the melt with the learned potential PET-MAD, and partly relaxed in r²SCAN with the channel's inner planes held. The barriers use this stack's line-up, HSE06 edges for the channel, and dielectric-dependent PBE0 edges for the vibrating glass. The channel is two mirrored halves, whose backs are capped with hydrogen and face each other across a gap.", "check_against_measurements": {"summary": "Barriers for holes were compared with 18 photoemission values from three groups, mostly of simple oxides on GaN. A change of insulator within one group's values was 0.63 eV off, against 1.03 eV for predicting no change, but among the metal oxides alone it was hardly better than predicting no change. Barriers for electrons failed the same check (1.6 eV off, no better than no change), and oxynitrides, the interface's own dipole and the other properties are unchecked.", "properties": {"barrier for holes": {"bar": "missed, with an error in a change of 0.63 eV, where 0.5 was allowed and predicting no change gives 1.03", "least_change_taken_as_resolved": "0.65 eV"}}, "failed": {"barrier for electrons": "an error in a change of 1.63 eV, against a bar of 0.50 and 1.60 for predicting no change"}}, "known_limit": "Against 12 measured cases on GaN and SiC, ten of this method's conduction edges were within about 0.8 eV, as often high as low. MgO's was about 3 eV too low, and that of an oxide of Al and Ti 1.5 eV too high. So a change in the barrier for electrons between insulators was no better than predicting none.", "caveats": ["By our own rule, a cell is partly crystallised if its cations' strongest Bragg peak is over half a perfect crystal's. Glassy ones have 0.15 to 0.4 of it, and some lie between.", "The hybrid's gaps of these glasses can miss those of real films by about 2 eV either way. Silica's is 9.9 eV against a measured 8.9 (Afanas'ev and Stesmans, 2000), and MgO's barriers on GaN are 2.3 eV for holes and 0.1 for electrons, against a measured 1.2 and 2.8 (Supardan and colleagues, 2019)."], "quench_ps": 13.8, "partly_crystallised": false, "strongest_bragg_peak_of_the_cations": 0.292, "barriers_ev": {"electrons": 0.827, "holes": 0.51}, "r2scan_gap_at_one_k_point_ev": 2.148, "largest_force_left_ev_angstrom": 0.41, "structure_from_learned_potential": {"lattice_angstrom": [[9.567, 5.524, 0.0], [-9.567, 5.524, 0.0], [0.0, 0.0, 49.329]], "sites_fractional": [["Ga", 0.9921, 0.4946, 0.5687], ["Ga", 0.1663, 0.8342, 0.5705], ["Ga", 0.0008, 0.0049, 0.5671], ["Ga", 0.1684, 0.3367, 0.567], ["Ga", 0.336, 0.6669, 0.57], ["Ga", 0.3322, 0.165, 0.5672], ["Ga", 0.4944, 0.4996, 0.5655], ["Ga", 0.6695, 0.8368, 0.5652], ["Ga", 0.5053, 0.0024, 0.5689], ["Ga", 0.6644, 0.3425, 0.5718], ["Ga", 0.8326, 0.67, 0.5677], ["Ga", 0.8353, 0.1708, 0.569], ["N", 0.1647, 0.6648, 0.5583], ["N", 0.3362, 0.9986, 0.5564], ["N", 0.1683, 0.1692, 0.5548], ["N", 0.3299, 0.5026, 0.5542], ["N", 0.4999, 0.8344, 0.5556], ["N", 0.4979, 0.3327, 0.5548], ["N", 0.664, 0.6658, 0.5548], ["N", 0.8357, 0.0061, 0.5543], ["N", 0.6689, 0.1757, 0.5576], ["N", 0.8303, 0.5028, 0.5556], ["N", 0.9999, 0.8364, 0.5559], ["N", 0.0003, 0.3338, 0.5551], ["Ga", 0.1664, 0.6663, 0.5172], ["Ga", 0.3338, 0.9995, 0.5164], ["Ga", 0.1672, 0.1673, 0.5155], ["Ga", 0.3325, 0.5005, 0.5153], ["Ga", 0.4992, 0.8332, 0.5159], ["Ga", 0.5005, 0.3328, 0.5158], ["Ga", 0.6667, 0.6661, 0.5154], ["Ga", 0.8344, 0.0017, 0.5153], ["Ga", 0.6673, 0.1688, 0.5171], ["Ga", 0.8322, 0.4995, 0.5163], ["Ga", 0.0003, 0.8336, 0.5162], ["Ga", 0.9998, 0.3332, 0.5159], ["N", 0.0, 0.5, 0.5032], ["N", 0.1667, 0.8333, 0.5032], ["N", 0.0, 0.0, 0.5032], ["N", 0.1667, 0.3333, 0.5032], ["N", 0.3333, 0.6667, 0.5032], ["N", 0.3333, 0.1667, 0.5032], ["N", 0.5, 0.5, 0.5032], ["N", 0.6667, 0.8333, 0.5032], ["N", 0.5, 0.0, 0.5032], ["N", 0.6667, 0.3333, 0.5032], ["N", 0.8333, 0.6667, 0.5032], ["N", 0.8333, 0.1667, 0.5032], ["Ga", 0.0, 0.5, 0.4635], ["Ga", 0.1667, 0.8333, 0.4635], ["Ga", 0.0, 0.0, 0.4635], ["Ga", 0.1667, 0.3333, 0.4635], ["Ga", 0.3333, 0.6667, 0.4635], ["Ga", 0.3333, 0.1667, 0.4635], ["Ga", 0.5, 0.5, 0.4635], ["Ga", 0.6667, 0.8333, 0.4635], ["Ga", 0.5, 0.0, 0.4635], ["Ga", 0.6667, 0.3333, 0.4635], ["Ga", 0.8333, 0.6667, 0.4635], ["Ga", 0.8333, 0.1667, 0.4635], ["N", 0.1667, 0.6667, 0.4505], ["N", 0.3333, 1.0, 0.4505], ["N", 0.1667, 0.1667, 0.4505], ["N", 0.3333, 0.5, 0.4505], ["N", 0.5, 0.8333, 0.4505], ["N", 0.5, 0.3333, 0.4505], ["N", 0.6667, 0.6667, 0.4505], ["N", 0.8333, 1.0, 0.4505], ["N", 0.6667, 0.1667, 0.4505], ["N", 0.8333, 0.5, 0.4505], ["N", 0.0, 0.8333, 0.4505], ["N", 1.0, 0.3333, 0.4505], ["Ga", 0.1667, 0.6667, 0.4108], ["Ga", 0.3333, 1.0, 0.4108], ["Ga", 0.1667, 0.1667, 0.4108], ["Ga", 0.3333, 0.5, 0.4108], ["Ga", 0.5, 0.8333, 0.4108], ["Ga", 0.5, 0.3333, 0.4108], ["Ga", 0.6667, 0.6667, 0.4108], ["Ga", 0.8333, 1.0, 0.4108], ["Ga", 0.6667, 0.1667, 0.4108], ["Ga", 0.8333, 0.5, 0.4108], ["Ga", 0.0, 0.8333, 0.4108], ["Ga", 1.0, 0.3333, 0.4108], ["N", 0.0, 0.5, 0.3979], ["N", 0.1667, 0.8333, 0.3979], ["N", 0.0, 0.0, 0.3979], ["N", 0.1667, 0.3333, 0.3979], ["N", 0.3333, 0.6667, 0.3979], ["N", 0.3333, 0.1667, 0.3979], ["N", 0.5, 0.5, 0.3979], ["N", 0.6667, 0.8333, 0.3979], ["N", 0.5, 0.0, 0.3979], ["N", 0.6667, 0.3333, 0.3979], ["N", 0.8333, 0.6667, 0.3979], ["N", 0.8333, 0.1667, 0.3979], ["Ga", 0.0, 0.5, 0.3582], ["Ga", 0.1667, 0.8333, 0.3582], ["Ga", 0.0, 0.0, 0.3582], ["Ga", 0.1667, 0.3333, 0.3582], ["Ga", 0.3333, 0.6667, 0.3582], ["Ga", 0.3333, 0.1667, 0.3582], ["Ga", 0.5, 0.5, 0.3582], ["Ga", 0.6667, 0.8333, 0.3582], ["Ga", 0.5, 0.0, 0.3582], ["Ga", 0.6667, 0.3333, 0.3582], ["Ga", 0.8333, 0.6667, 0.3582], ["Ga", 0.8333, 0.1667, 0.3582], ["N", 0.1667, 0.6667, 0.3452], ["N", 0.3333, 1.0, 0.3452], ["N", 0.1667, 0.1667, 0.3452], ["N", 0.3333, 0.5, 0.3452], ["N", 0.5, 0.8333, 0.3452], ["N", 0.5, 0.3333, 0.3452], ["N", 0.6667, 0.6667, 0.3452], ["N", 0.8333, 1.0, 0.3452], ["N", 0.6667, 0.1667, 0.3452], ["N", 0.8333, 0.5, 0.3452], ["N", 0.0, 0.8333, 0.3452], ["N", 1.0, 0.3333, 0.3452], ["H", 0.3333, 1.0, 0.3245], ["H", 0.1667, 0.1667, 0.3245], ["H", 0.3333, 0.5, 0.3245], ["H", 0.5, 0.8333, 0.3245], ["H", 0.6667, 0.6667, 0.3245], ["H", 0.6667, 0.1667, 0.3245], ["H", 0.8333, 0.5, 0.3245], ["H", 0.0, 0.8333, 0.3245], ["H", 1.0, 0.3333, 0.3245], ["Ga", 0.9992, 0.4935, 0.0004], ["Ga", 0.1627, 0.8226, 0.9993], ["Ga", 0.0124, 0.0056, 0.0011], ["Ga", 0.1703, 0.3385, 0.0008], ["Ga", 0.3446, 0.6727, 0.0014], ["Ga", 0.3356, 0.1695, 0.9998], ["Ga", 0.5002, 0.4989, 0.0016], ["Ga", 0.6744, 0.8354, 0.9999], ["Ga", 0.5054, 0.9993, 0.9986], ["Ga", 0.6723, 0.3366, 0.9981], ["Ga", 0.8335, 0.6634, 0.0003], ["Ga", 0.8394, 0.164, 0.9999], ["N", 0.17, 0.6612, 0.0129], ["N", 0.3326, 0.9968, 0.0102], ["N", 0.1736, 0.173, 0.0136], ["N", 0.3368, 0.5021, 0.0143], ["N", 0.5098, 0.8391, 0.0143], ["N", 0.5038, 0.3317, 0.0127], ["N", 0.6676, 0.6662, 0.0129], ["N", 0.8413, 0.9996, 0.0132], ["N", 0.6717, 0.169, 0.011], ["N", 0.8356, 0.4994, 0.0134], ["N", 0.0011, 0.8325, 0.0127], ["N", 0.0012, 0.3291, 0.0146], ["Ga", 0.1669, 0.6653, 0.0525], ["Ga", 0.3334, 0.9993, 0.0516], ["Ga", 0.1677, 0.1681, 0.0529], ["Ga", 0.3334, 0.5002, 0.0532], ["Ga", 0.5016, 0.8344, 0.053], ["Ga", 0.5009, 0.333, 0.0524], ["Ga", 0.6668, 0.6671, 0.0526], ["Ga", 0.8342, 0.0001, 0.0526], ["Ga", 0.6677, 0.1674, 0.0516], ["Ga", 0.8334, 0.4994, 0.0526], ["Ga", 1.0, 0.833, 0.0525], ["Ga", 0.0001, 0.3326, 0.0531], ["N", 0.0, 0.5, 0.0656], ["N", 0.1667, 0.8333, 0.0656], ["N", 0.0, 0.0, 0.0656], ["N", 0.1667, 0.3333, 0.0656], ["N", 0.3333, 0.6667, 0.0656], ["N", 0.3333, 0.1667, 0.0656], ["N", 0.5, 0.5, 0.0656], ["N", 0.6667, 0.8333, 0.0656], ["N", 0.5, 0.0, 0.0656], ["N", 0.6667, 0.3333, 0.0656], ["N", 0.8333, 0.6667, 0.0656], ["N", 0.8333, 0.1667, 0.0656], ["Ga", 0.0, 0.5, 0.1053], ["Ga", 0.1667, 0.8333, 0.1053], ["Ga", 0.0, 0.0, 0.1053], ["Ga", 0.1667, 0.3333, 0.1053], ["Ga", 0.3333, 0.6667, 0.1053], ["Ga", 0.3333, 0.1667, 0.1053], ["Ga", 0.5, 0.5, 0.1053], ["Ga", 0.6667, 0.8333, 0.1053], ["Ga", 0.5, 0.0, 0.1053], ["Ga", 0.6667, 0.3333, 0.1053], ["Ga", 0.8333, 0.6667, 0.1053], ["Ga", 0.8333, 0.1667, 0.1053], ["N", 0.1667, 0.6667, 0.1183], ["N", 0.3333, 1.0, 0.1183], ["N", 0.1667, 0.1667, 0.1183], ["N", 0.3333, 0.5, 0.1183], ["N", 0.5, 0.8333, 0.1183], ["N", 0.5, 0.3333, 0.1183], ["N", 0.6667, 0.6667, 0.1183], ["N", 0.8333, 1.0, 0.1183], ["N", 0.6667, 0.1667, 0.1183], ["N", 0.8333, 0.5, 0.1183], ["N", 0.0, 0.8333, 0.1183], ["N", 1.0, 0.3333, 0.1183], ["Ga", 0.1667, 0.6667, 0.1579], ["Ga", 0.3333, 1.0, 0.1579], ["Ga", 0.1667, 0.1667, 0.1579], ["Ga", 0.3333, 0.5, 0.1579], ["Ga", 0.5, 0.8333, 0.1579], ["Ga", 0.5, 0.3333, 0.1579], ["Ga", 0.6667, 0.6667, 0.1579], ["Ga", 0.8333, 1.0, 0.1579], ["Ga", 0.6667, 0.1667, 0.1579], ["Ga", 0.8333, 0.5, 0.1579], ["Ga", 0.0, 0.8333, 0.1579], ["Ga", 1.0, 0.3333, 0.1579], ["N", 0.0, 0.5, 0.1709], ["N", 0.1667, 0.8333, 0.1709], ["N", 0.0, 0.0, 0.1709], ["N", 0.1667, 0.3333, 0.1709], ["N", 0.3333, 0.6667, 0.1709], ["N", 0.3333, 0.1667, 0.1709], ["N", 0.5, 0.5, 0.1709], ["N", 0.6667, 0.8333, 0.1709], ["N", 0.5, 0.0, 0.1709], ["N", 0.6667, 0.3333, 0.1709], ["N", 0.8333, 0.6667, 0.1709], ["N", 0.8333, 0.1667, 0.1709], ["Ga", 0.0, 0.5, 0.2106], ["Ga", 0.1667, 0.8333, 0.2106], ["Ga", 0.0, 0.0, 0.2106], ["Ga", 0.1667, 0.3333, 0.2106], ["Ga", 0.3333, 0.6667, 0.2106], ["Ga", 0.3333, 0.1667, 0.2106], ["Ga", 0.5, 0.5, 0.2106], ["Ga", 0.6667, 0.8333, 0.2106], ["Ga", 0.5, 0.0, 0.2106], ["Ga", 0.6667, 0.3333, 0.2106], ["Ga", 0.8333, 0.6667, 0.2106], ["Ga", 0.8333, 0.1667, 0.2106], ["N", 0.1667, 0.6667, 0.2236], ["N", 0.3333, 1.0, 0.2236], ["N", 0.1667, 0.1667, 0.2236], ["N", 0.3333, 0.5, 0.2236], ["N", 0.5, 0.8333, 0.2236], ["N", 0.5, 0.3333, 0.2236], ["N", 0.6667, 0.6667, 0.2236], ["N", 0.8333, 1.0, 0.2236], ["N", 0.6667, 0.1667, 0.2236], ["N", 0.8333, 0.5, 0.2236], ["N", 0.0, 0.8333, 0.2236], ["N", 1.0, 0.3333, 0.2236], ["H", 0.3333, 1.0, 0.2443], ["H", 0.1667, 0.1667, 0.2443], ["H", 0.3333, 0.5, 0.2443], ["H", 0.5, 0.8333, 0.2443], ["H", 0.6667, 0.6667, 0.2443], ["H", 0.6667, 0.1667, 0.2443], ["H", 0.8333, 0.5, 0.2443], ["H", 0.0, 0.8333, 0.2443], ["H", 1.0, 0.3333, 0.2443], ["Si", 0.7367, 0.5282, 0.6255], ["N", 0.2901, 0.5328, 0.6582], ["O", 0.8062, 0.6334, 0.9638], ["O", 0.0383, 0.2598, 0.7597], ["Si", 0.455, 0.3335, 0.6168], ["O", 0.508, 0.2282, 0.6864], ["O", 0.2992, 0.4013, 0.7614], ["O", 0.9023, 0.5568, 0.9252], ["O", 0.1571, 0.3222, 0.8758], ["O", 0.9318, 0.4124, 0.9666], ["O", 0.791, 0.9841, 0.9091], ["Nb", 0.0247, 0.1921, 0.6266], ["N", 0.0007, 0.0806, 0.7948], ["N", 0.216, 0.5428, 0.7347], ["Nb", 0.2746, 0.7783, 0.8739], ["O", 0.4566, 0.9358, 0.8759], ["Nb", 0.1681, 0.3429, 0.7289], ["O", 0.4466, 0.4659, 0.6023], ["Nb", 0.6684, 0.0402, 0.6347], ["O", 0.3288, 0.2015, 0.9142], ["O", 0.5111, 0.7197, 0.7426], ["O", 0.4017, 0.8469, 0.7101], ["O", 0.0955, 0.7395, 0.9656], ["Nb", 0.1501, 0.3134, 0.7937], ["O", 0.4632, 0.8856, 0.8172], ["Nb", 0.3043, 0.5333, 0.9434], ["O", 0.0094, 0.3814, 0.6477], ["O", 0.155, 0.3299, 0.605], ["O", 0.0914, 0.7848, 0.7884], ["O", 0.0504, 0.0294, 0.9634], ["Nb", 0.4311, 0.5879, 0.6348], ["O", 0.0879, 0.3609, 0.6955], ["Nb", 0.9276, 0.0816, 0.8316], ["O", 0.8916, 0.8226, 0.7629], ["O", 0.4587, 0.4757, 0.9645], ["Nb", 0.337, 0.2292, 0.6757], ["O", 0.0022, 0.1248, 0.7205], ["O", 0.5379, 0.9995, 0.6628], ["N", 0.0837, 0.0656, 0.8495], ["Nb", 0.6255, 0.9007, 0.7274], ["O", 0.7289, 0.8498, 0.6006], ["N", 0.6241, 0.3767, 0.609], ["N", 0.1024, 0.1583, 0.6585], ["Nb", 0.1839, 0.176, 0.8821], ["O", 0.9759, 0.3137, 0.9188], ["O", 0.6219, 0.081, 0.7184], ["Si", 0.0399, 0.8259, 0.7616], ["N", 0.5788, 0.7731, 0.8603], ["O", 0.821, 0.6659, 0.6056], ["N", 0.1636, 0.868, 0.6075], ["Nb", 0.2087, 0.6958, 0.717], ["O", 0.1259, 0.9982, 0.7495], ["Nb", 0.8658, 0.9652, 0.9401], ["O", 0.5271, 0.9831, 0.9621], ["O", 0.2632, 0.6093, 0.8734], ["Si", 0.2522, 0.1348, 0.8313], ["O", 0.9124, 0.42, 0.602], ["Si", 0.1307, 0.4788, 0.6718], ["O", 0.8875, 0.1554, 0.9622], ["Nb", 0.9538, 0.0275, 0.6867], ["O", 0.491, 0.6525, 0.7976], ["O", 0.7484, 0.9085, 0.7008], ["O", 0.0138, 0.2732, 0.8248], ["O", 0.6518, 0.3589, 0.9606], ["Si", 0.1939, 0.0911, 0.94], ["O", 0.3053, 0.0279, 0.7103], ["Nb", 0.351, 0.6159, 0.7673], ["O", 0.9483, 0.8568, 0.6456], ["O", 0.8234, 0.0059, 0.6487], ["N", 0.4136, 0.3625, 0.6488], ["N", 0.0946, 0.774, 0.7332], ["Nb", 0.0365, 0.7567, 0.9314], ["O", 0.7441, 0.2327, 0.6416], ["Nb", 0.9333, 0.0204, 0.7595], ["O", 0.14, 0.7651, 0.8978], ["O", 0.9146, 0.8284, 0.9266], ["O", 0.7829, 0.0563, 0.8588], ["O", 0.1954, 0.9507, 0.9336], ["O", 0.0338, 0.0452, 0.6052], ["O", 0.7599, 0.9145, 0.8149], ["O", 0.3204, 0.7649, 0.7731], ["Nb", 0.0861, 0.4423, 0.89], ["O", 0.584, 0.7776, 0.6462], ["Nb", 0.7645, 0.8008, 0.6333], ["O", 0.285, 0.0524, 0.6567], ["Nb", 0.2723, 0.8594, 0.8067], ["N", 0.0355, 0.9292, 0.6954], ["O", 0.2714, 0.2666, 0.8129], ["Nb", 0.4613, 0.3672, 0.9348], ["N", 0.3996, 0.7003, 0.964], ["Si", 0.1455, 0.9369, 0.7195], ["O", 0.0851, 0.1068, 0.9172], ["O", 0.3821, 0.461, 0.9164], ["Nb", 0.572, 0.8018, 0.8214], ["Nb", 0.627, 0.9226, 0.8821], ["O", 0.2896, 0.2985, 0.7073], ["O", 0.3231, 0.1951, 0.9619], ["Nb", 0.1386, 0.9781, 0.6301], ["Si", 0.5362, 0.8518, 0.95], ["O", 0.3386, 0.1959, 0.8603], ["O", 0.8412, 0.5034, 0.645], ["N", 0.1244, 0.6158, 0.6852], ["N", 0.7477, 0.9811, 0.7561], ["N", 0.2942, 0.0298, 0.8138], ["O", 0.204, 0.5011, 0.7967], ["O", 0.5243, 0.834, 0.9173], ["O", 0.3727, 0.6577, 0.6061], ["N", 0.1577, 0.3775, 0.9631], ["O", 0.1869, 0.5682, 0.9223], ["N", 0.6959, 0.8649, 0.9607], ["Si", 0.7619, 0.503, 0.9434], ["Si", 0.9872, 0.3188, 0.9515], ["O", 0.6586, 0.5989, 0.6431], ["O", 0.1952, 0.7701, 0.8401], ["O", 0.3369, 0.1803, 0.6052], ["O", 0.9661, 0.455, 0.8705], ["Si", 0.8766, 0.3869, 0.6334], ["Nb", 0.4804, 0.049, 0.6953], ["O", 0.5551, 0.9975, 0.6053], ["O", 0.64, 0.4748, 0.9202], ["O", 0.848, 0.1437, 0.6064]]}, "structure_after_r2scan": {"lattice_angstrom": [[9.567, 5.524, 0.0], [-9.567, 5.524, 0.0], [0.0, 0.0, 49.329]], "sites_fractional": [["Ga", 0.9879, 0.4895, 0.569], ["Ga", 0.1665, 0.8333, 0.5711], ["Ga", 0.0003, 0.0031, 0.5672], ["Ga", 0.1673, 0.3346, 0.5667], ["Ga", 0.3332, 0.664, 0.5704], ["Ga", 0.3323, 0.1651, 0.568], ["Ga", 0.4942, 0.4994, 0.5661], ["Ga", 0.6707, 0.8352, 0.5664], ["Ga", 0.5042, 0.9991, 0.5697], ["Ga", 0.6637, 0.3411, 0.5727], ["Ga", 0.8319, 0.6676, 0.5681], ["Ga", 0.8337, 0.1691, 0.5697], ["N", 0.1619, 0.662, 0.5586], ["N", 0.3366, 0.9988, 0.5567], ["N", 0.1685, 0.1676, 0.5547], ["N", 0.3295, 0.5014, 0.5543], ["N", 0.4997, 0.8313, 0.5561], ["N", 0.4975, 0.3324, 0.5553], ["N", 0.6641, 0.6646, 0.5551], ["N", 0.8348, 0.004, 0.5546], ["N", 0.667, 0.1729, 0.558], ["N", 0.8286, 0.5005, 0.5556], ["N", 0.9999, 0.8347, 0.5563], ["N", 0.9989, 0.3313, 0.555], ["Ga", 0.1658, 0.6657, 0.5175], ["Ga", 0.334, 0.9997, 0.5167], ["Ga", 0.1674, 0.1671, 0.5156], ["Ga", 0.3326, 0.5005, 0.5155], ["Ga", 0.4994, 0.8329, 0.5163], ["Ga", 0.5004, 0.3328, 0.5162], ["Ga", 0.6667, 0.6662, 0.5157], ["Ga", 0.8341, 0.0015, 0.5156], ["Ga", 0.6669, 0.1686, 0.5174], ["Ga", 0.8318, 0.4993, 0.5164], ["Ga", 0.0002, 0.8333, 0.5165], ["Ga", 0.9995, 0.3329, 0.5159], ["N", 0.0, 0.5, 0.5032], ["N", 0.1667, 0.8333, 0.5032], ["N", 0.0, 0.0, 0.5032], ["N", 0.1667, 0.3333, 0.5032], ["N", 0.3333, 0.6667, 0.5032], ["N", 0.3333, 0.1667, 0.5032], ["N", 0.5, 0.5, 0.5032], ["N", 0.6667, 0.8333, 0.5032], ["N", 0.5, 0.0, 0.5032], ["N", 0.6667, 0.3333, 0.5032], ["N", 0.8333, 0.6667, 0.5032], ["N", 0.8333, 0.1667, 0.5032], ["Ga", 0.0, 0.5, 0.4635], ["Ga", 0.1667, 0.8333, 0.4635], ["Ga", 0.0, 0.0, 0.4635], ["Ga", 0.1667, 0.3333, 0.4635], ["Ga", 0.3333, 0.6667, 0.4635], ["Ga", 0.3333, 0.1667, 0.4635], ["Ga", 0.5, 0.5, 0.4635], ["Ga", 0.6667, 0.8333, 0.4635], ["Ga", 0.5, 0.0, 0.4635], ["Ga", 0.6667, 0.3333, 0.4635], ["Ga", 0.8333, 0.6667, 0.4635], ["Ga", 0.8333, 0.1667, 0.4635], ["N", 0.1667, 0.6667, 0.4505], ["N", 0.3333, 1.0, 0.4505], ["N", 0.1667, 0.1667, 0.4505], ["N", 0.3333, 0.5, 0.4505], ["N", 0.5, 0.8333, 0.4505], ["N", 0.5, 0.3333, 0.4505], ["N", 0.6667, 0.6667, 0.4505], ["N", 0.8333, 1.0, 0.4505], ["N", 0.6667, 0.1667, 0.4505], ["N", 0.8333, 0.5, 0.4505], ["N", 0.0, 0.8333, 0.4505], ["N", 1.0, 0.3333, 0.4505], ["Ga", 0.1667, 0.6667, 0.4108], ["Ga", 0.3333, 1.0, 0.4108], ["Ga", 0.1667, 0.1667, 0.4108], ["Ga", 0.3333, 0.5, 0.4108], ["Ga", 0.5, 0.8333, 0.4108], ["Ga", 0.5, 0.3333, 0.4108], ["Ga", 0.6667, 0.6667, 0.4108], ["Ga", 0.8333, 1.0, 0.4108], ["Ga", 0.6667, 0.1667, 0.4108], ["Ga", 0.8333, 0.5, 0.4108], ["Ga", 0.0, 0.8333, 0.4108], ["Ga", 1.0, 0.3333, 0.4108], ["N", 0.0, 0.5, 0.3979], ["N", 0.1667, 0.8333, 0.3979], ["N", 0.0, 0.0, 0.3979], ["N", 0.1667, 0.3333, 0.3979], ["N", 0.3333, 0.6667, 0.3979], ["N", 0.3333, 0.1667, 0.3979], ["N", 0.5, 0.5, 0.3979], ["N", 0.6667, 0.8333, 0.3979], ["N", 0.5, 0.0, 0.3979], ["N", 0.6667, 0.3333, 0.3979], ["N", 0.8333, 0.6667, 0.3979], ["N", 0.8333, 0.1667, 0.3979], ["Ga", 0.0, 0.5, 0.3582], ["Ga", 0.1667, 0.8333, 0.3582], ["Ga", 0.0, 0.0, 0.3582], ["Ga", 0.1667, 0.3333, 0.3582], ["Ga", 0.3333, 0.6667, 0.3582], ["Ga", 0.3333, 0.1667, 0.3582], ["Ga", 0.5, 0.5, 0.3582], ["Ga", 0.6667, 0.8333, 0.3582], ["Ga", 0.5, 0.0, 0.3582], ["Ga", 0.6667, 0.3333, 0.3582], ["Ga", 0.8333, 0.6667, 0.3582], ["Ga", 0.8333, 0.1667, 0.3582], ["N", 0.1667, 0.6667, 0.3452], ["N", 0.3333, 1.0, 0.3452], ["N", 0.1667, 0.1667, 0.3452], ["N", 0.3333, 0.5, 0.3452], ["N", 0.5, 0.8333, 0.3452], ["N", 0.5, 0.3333, 0.3452], ["N", 0.6667, 0.6667, 0.3452], ["N", 0.8333, 1.0, 0.3452], ["N", 0.6667, 0.1667, 0.3452], ["N", 0.8333, 0.5, 0.3452], ["N", 0.0, 0.8333, 0.3452], ["N", 1.0, 0.3333, 0.3452], ["H", 0.3333, 1.0, 0.3245], ["H", 0.1667, 0.1667, 0.3245], ["H", 0.3333, 0.5, 0.3245], ["H", 0.5, 0.8333, 0.3245], ["H", 0.6667, 0.6667, 0.3245], ["H", 0.6667, 0.1667, 0.3245], ["H", 0.8333, 0.5, 0.3245], ["H", 0.0, 0.8333, 0.3245], ["H", 1.0, 0.3333, 0.3245], ["Ga", 0.9983, 0.4946, 0.0011], ["Ga", 0.1624, 0.8236, 0.9997], ["Ga", 0.0107, 0.0058, 0.0009], ["Ga", 0.1693, 0.3394, 0.0], ["Ga", 0.3436, 0.6719, 0.0012], ["Ga", 0.3339, 0.1692, 0.9993], ["Ga", 0.4984, 0.4978, 0.0013], ["Ga", 0.6726, 0.8354, 0.9997], ["Ga", 0.5035, 0.9987, 0.9986], ["Ga", 0.6719, 0.3361, 0.9986], ["Ga", 0.8337, 0.6632, 0.9996], ["Ga", 0.8385, 0.164, 0.0004], ["N", 0.1696, 0.6619, 0.013], ["N", 0.3321, 0.9977, 0.0105], ["N", 0.1727, 0.1736, 0.0133], ["N", 0.3357, 0.5014, 0.0142], ["N", 0.5086, 0.8388, 0.0144], ["N", 0.5026, 0.3311, 0.0126], ["N", 0.6675, 0.6655, 0.0122], ["N", 0.8402, 0.9994, 0.0133], ["N", 0.6704, 0.1679, 0.0113], ["N", 0.8344, 0.5002, 0.0136], ["N", 0.9997, 0.8325, 0.0126], ["N", 0.001, 0.3297, 0.0146], ["Ga", 0.167, 0.6656, 0.0526], ["Ga", 0.3333, 0.9996, 0.0516], ["Ga", 0.1676, 0.1684, 0.0527], ["Ga", 0.333, 0.4999, 0.053], ["Ga", 0.5014, 0.8343, 0.053], ["Ga", 0.5004, 0.3328, 0.0523], ["Ga", 0.6669, 0.6669, 0.0523], ["Ga", 0.8341, 0.0, 0.0527], ["Ga", 0.6673, 0.1671, 0.0518], ["Ga", 0.8331, 0.4999, 0.0527], ["Ga", 0.9995, 0.833, 0.0524], ["Ga", 0.0003, 0.3327, 0.0532], ["N", 0.0, 0.5, 0.0656], ["N", 0.1667, 0.8333, 0.0656], ["N", 0.0, 0.0, 0.0656], ["N", 0.1667, 0.3333, 0.0656], ["N", 0.3333, 0.6667, 0.0656], ["N", 0.3333, 0.1667, 0.0656], ["N", 0.5, 0.5, 0.0656], ["N", 0.6667, 0.8333, 0.0656], ["N", 0.5, 0.0, 0.0656], ["N", 0.6667, 0.3333, 0.0656], ["N", 0.8333, 0.6667, 0.0656], ["N", 0.8333, 0.1667, 0.0656], ["Ga", 0.0, 0.5, 0.1053], ["Ga", 0.1667, 0.8333, 0.1053], ["Ga", 0.0, 0.0, 0.1053], ["Ga", 0.1667, 0.3333, 0.1053], ["Ga", 0.3333, 0.6667, 0.1053], ["Ga", 0.3333, 0.1667, 0.1053], ["Ga", 0.5, 0.5, 0.1053], ["Ga", 0.6667, 0.8333, 0.1053], ["Ga", 0.5, 0.0, 0.1053], ["Ga", 0.6667, 0.3333, 0.1053], ["Ga", 0.8333, 0.6667, 0.1053], ["Ga", 0.8333, 0.1667, 0.1053], ["N", 0.1667, 0.6667, 0.1183], ["N", 0.3333, 1.0, 0.1183], ["N", 0.1667, 0.1667, 0.1183], ["N", 0.3333, 0.5, 0.1183], ["N", 0.5, 0.8333, 0.1183], ["N", 0.5, 0.3333, 0.1183], ["N", 0.6667, 0.6667, 0.1183], ["N", 0.8333, 1.0, 0.1183], ["N", 0.6667, 0.1667, 0.1183], ["N", 0.8333, 0.5, 0.1183], ["N", 0.0, 0.8333, 0.1183], ["N", 1.0, 0.3333, 0.1183], ["Ga", 0.1667, 0.6667, 0.1579], ["Ga", 0.3333, 1.0, 0.1579], ["Ga", 0.1667, 0.1667, 0.1579], ["Ga", 0.3333, 0.5, 0.1579], ["Ga", 0.5, 0.8333, 0.1579], ["Ga", 0.5, 0.3333, 0.1579], ["Ga", 0.6667, 0.6667, 0.1579], ["Ga", 0.8333, 1.0, 0.1579], ["Ga", 0.6667, 0.1667, 0.1579], ["Ga", 0.8333, 0.5, 0.1579], ["Ga", 0.0, 0.8333, 0.1579], ["Ga", 1.0, 0.3333, 0.1579], ["N", 0.0, 0.5, 0.1709], ["N", 0.1667, 0.8333, 0.1709], ["N", 0.0, 0.0, 0.1709], ["N", 0.1667, 0.3333, 0.1709], ["N", 0.3333, 0.6667, 0.1709], ["N", 0.3333, 0.1667, 0.1709], ["N", 0.5, 0.5, 0.1709], ["N", 0.6667, 0.8333, 0.1709], ["N", 0.5, 0.0, 0.1709], ["N", 0.6667, 0.3333, 0.1709], ["N", 0.8333, 0.6667, 0.1709], ["N", 0.8333, 0.1667, 0.1709], ["Ga", 0.0, 0.5, 0.2106], ["Ga", 0.1667, 0.8333, 0.2106], ["Ga", 0.0, 0.0, 0.2106], ["Ga", 0.1667, 0.3333, 0.2106], ["Ga", 0.3333, 0.6667, 0.2106], ["Ga", 0.3333, 0.1667, 0.2106], ["Ga", 0.5, 0.5, 0.2106], ["Ga", 0.6667, 0.8333, 0.2106], ["Ga", 0.5, 0.0, 0.2106], ["Ga", 0.6667, 0.3333, 0.2106], ["Ga", 0.8333, 0.6667, 0.2106], ["Ga", 0.8333, 0.1667, 0.2106], ["N", 0.1667, 0.6667, 0.2236], ["N", 0.3333, 1.0, 0.2236], ["N", 0.1667, 0.1667, 0.2236], ["N", 0.3333, 0.5, 0.2236], ["N", 0.5, 0.8333, 0.2236], ["N", 0.5, 0.3333, 0.2236], ["N", 0.6667, 0.6667, 0.2236], ["N", 0.8333, 1.0, 0.2236], ["N", 0.6667, 0.1667, 0.2236], ["N", 0.8333, 0.5, 0.2236], ["N", 0.0, 0.8333, 0.2236], ["N", 1.0, 0.3333, 0.2236], ["H", 0.3333, 1.0, 0.2443], ["H", 0.1667, 0.1667, 0.2443], ["H", 0.3333, 0.5, 0.2443], ["H", 0.5, 0.8333, 0.2443], ["H", 0.6667, 0.6667, 0.2443], ["H", 0.6667, 0.1667, 0.2443], ["H", 0.8333, 0.5, 0.2443], ["H", 0.0, 0.8333, 0.2443], ["H", 1.0, 0.3333, 0.2443], ["Si", 0.7392, 0.5243, 0.6264], ["N", 0.2728, 0.535, 0.6597], ["O", 0.8184, 0.6326, 0.9622], ["O", 0.0204, 0.3017, 0.762], ["Si", 0.4525, 0.3404, 0.6179], ["O", 0.4857, 0.2294, 0.6871], ["O", 0.2827, 0.42, 0.7621], ["O", 0.9005, 0.549, 0.9239], ["O", 0.133, 0.3379, 0.8789], ["O", 0.9307, 0.4175, 0.9674], ["O", 0.7784, 0.9881, 0.9092], ["Nb", 0.0216, 0.1869, 0.6255], ["N", 0.9922, 0.109, 0.7963], ["N", 0.1966, 0.5567, 0.7334], ["Nb", 0.2477, 0.7858, 0.8742], ["O", 0.4346, 0.9366, 0.8791], ["Nb", 0.1558, 0.357, 0.7316], ["O", 0.4492, 0.4744, 0.6029], ["Nb", 0.6498, 0.0119, 0.6368], ["O", 0.3151, 0.2, 0.9139], ["O", 0.4887, 0.7508, 0.7402], ["O", 0.3158, 0.8383, 0.6999], ["O", 0.0972, 0.7469, 0.9659], ["Nb", 0.1275, 0.3426, 0.7949], ["O", 0.441, 0.9064, 0.8186], ["Nb", 0.2981, 0.5335, 0.942], ["O", 0.9987, 0.3626, 0.6458], ["O", 0.1528, 0.327, 0.6044], ["O", 0.0737, 0.7955, 0.7886], ["O", 0.0441, 0.0294, 0.9633], ["Nb", 0.4148, 0.5864, 0.6362], ["O", 0.0592, 0.3342, 0.6947], ["Nb", 0.9076, 0.1066, 0.833], ["O", 0.8674, 0.8303, 0.7657], ["O", 0.4566, 0.4709, 0.9643], ["Nb", 0.3208, 0.2416, 0.677], ["O", 0.0081, 0.1442, 0.7278], ["O", 0.523, 0.993, 0.6632], ["N", 0.0679, 0.0927, 0.85], ["Nb", 0.6235, 0.9324, 0.7293], ["O", 0.7367, 0.843, 0.6014], ["N", 0.6187, 0.3757, 0.6099], ["N", 0.1049, 0.1675, 0.6585], ["Nb", 0.1697, 0.1964, 0.8829], ["O", 0.9562, 0.317, 0.9199], ["O", 0.5527, 0.056, 0.7203], ["Si", 0.0128, 0.8277, 0.762], ["N", 0.5587, 0.7861, 0.859], ["O", 0.8258, 0.6575, 0.6057], ["N", 0.1809, 0.8746, 0.608], ["Nb", 0.1519, 0.6824, 0.7136], ["O", 0.1028, 0.9994, 0.7515], ["Nb", 0.8565, 0.9708, 0.9395], ["O", 0.5165, 0.9788, 0.962], ["O", 0.2169, 0.6097, 0.8705], ["Si", 0.2329, 0.1629, 0.8312], ["O", 0.8909, 0.397, 0.6006], ["Si", 0.1055, 0.4592, 0.6718], ["O", 0.883, 0.158, 0.9628], ["Nb", 0.9543, 0.0778, 0.6894], ["O", 0.4765, 0.6844, 0.7953], ["O", 0.7498, 0.9668, 0.7011], ["O", 0.9933, 0.2981, 0.8258], ["O", 0.6545, 0.3559, 0.9612], ["Si", 0.1843, 0.0903, 0.9392], ["O", 0.2733, 0.0468, 0.7111], ["Nb", 0.3309, 0.6463, 0.7666], ["O", 0.9598, 0.8531, 0.6437], ["O", 0.8274, 0.0021, 0.6495], ["N", 0.4069, 0.3733, 0.6492], ["N", 0.0535, 0.7765, 0.7317], ["Nb", 0.0171, 0.7549, 0.9335], ["O", 0.7339, 0.211, 0.6421], ["Nb", 0.9203, 0.0309, 0.7624], ["O", 0.1082, 0.7528, 0.8983], ["O", 0.8984, 0.8296, 0.927], ["O", 0.7651, 0.0701, 0.8604], ["O", 0.1782, 0.9466, 0.9315], ["O", 0.0388, 0.0427, 0.6047], ["O", 0.743, 0.9453, 0.8145], ["O", 0.3078, 0.7962, 0.7728], ["Nb", 0.0483, 0.4506, 0.8908], ["O", 0.5812, 0.7805, 0.6451], ["Nb", 0.7755, 0.8003, 0.6346], ["O", 0.2822, 0.0516, 0.6592], ["Nb", 0.254, 0.8873, 0.8073], ["N", 0.0054, 0.9537, 0.697], ["O", 0.2521, 0.2975, 0.8138], ["Nb", 0.455, 0.3644, 0.9343], ["N", 0.3959, 0.6951, 0.9642], ["Si", 0.1149, 0.9459, 0.7201], ["O", 0.0739, 0.1141, 0.9177], ["O", 0.3796, 0.4599, 0.9157], ["Nb", 0.5553, 0.8271, 0.8207], ["Nb", 0.6066, 0.927, 0.8831], ["O", 0.2816, 0.3184, 0.7077], ["O", 0.317, 0.1899, 0.9613], ["Nb", 0.1496, 0.9827, 0.6298], ["Si", 0.5286, 0.8482, 0.9503], ["O", 0.3227, 0.2238, 0.8599], ["O", 0.8377, 0.4867, 0.6447], ["N", 0.0659, 0.5771, 0.6843], ["N", 0.7389, 0.0068, 0.7587], ["N", 0.2728, 0.0568, 0.8132], ["O", 0.1894, 0.5348, 0.7958], ["O", 0.515, 0.8263, 0.9178], ["O", 0.3563, 0.6519, 0.607], ["N", 0.1534, 0.377, 0.9622], ["O", 0.184, 0.573, 0.9222], ["N", 0.6899, 0.8667, 0.9611], ["Si", 0.7611, 0.4933, 0.9427], ["Si", 0.9821, 0.3216, 0.952], ["O", 0.6746, 0.6034, 0.6453], ["O", 0.1766, 0.808, 0.8416], ["O", 0.3341, 0.1858, 0.6062], ["O", 0.9165, 0.4358, 0.8708], ["Si", 0.8605, 0.363, 0.6325], ["Nb", 0.4301, 0.0379, 0.6922], ["O", 0.5493, 0.9847, 0.6059], ["O", 0.6363, 0.4653, 0.9202], ["O", 0.8454, 0.1328, 0.6063]]}, "definitions": "The barrier for holes is the channel's valence edge less the insulator's, and that for electrons is the insulator's conduction edge less the channel's. By our own rule, the glass's valence edge passes over one filled level for every 20 anions, which in oxides usually puts it 0.2 to 0.7 eV under the highest, and with nitrogen can put it further. Its conduction edge passes over up to as many empty levels that are spread over fewer than ten atoms.", "run_times": ["r²SCAN and HSE06 on the channel's crystal (4 atoms): 11 s on 16 vCPUs (Intel Xeon).", "melt, quench and vibrations of the glass with PET-MAD, 6 runs (107 atoms): 812 to 2,310 s each on 4 vCPUs (AMD EPYC, Intel Xeon).", "r²SCAN relaxation of the glass in the DFT code, 6 runs (107 atoms): 231 to 570 s each on 16 vCPUs (AMD EPYC, Intel Xeon).", "levels of the glass in the DFT code, once with HSE06 and twice with dielectric-dependent PBE0, 6 runs (107 atoms): 359 to 944 s each on 16 vCPUs (AMD EPYC, Intel Xeon).", "melt and quench of the insulator on the channel with PET-MAD, 10 runs (289 atoms): 555 to 2,943 s each on 16 vCPUs (AMD EPYC, Intel Xeon).", "r²SCAN relaxation of the stack in the DFT code, 10 runs (379 atoms): 423 to 1,309 s each on 16 vCPUs (AMD EPYC, Intel Xeon)."]}